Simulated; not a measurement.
{"formula": "K2Co(SO4)2·6H2O", "space_group": "P2_1/c", "property": "a calculation that gave no result", "of": {"calculation": "Bader's analysis"}, "method": {"name": "Bader's analysis, for the crystal as relaxed in r²SCAN+U (U = 2.3 eV on Co)", "program": "dft"}, "notes": ["The remaining notes are on the crystal's structure and ground state.", "In our tests on oxides, the gap in r²SCAN with a U missed measured ones by 0.5 eV on average, and was about as often too wide as too narrow.", "r²SCAN+U can choose the wrong magnetic order, or give one to a crystal that really has none."], "caution": "The crystal's structure or ground state is in some doubt; see the notes after the results.", "structure": {"cell": {"a": 6.156, "b": 12.103, "c": 8.994, "beta": 104}, "sites": [["K", "4e", 0.3399, 0.1607, 0.6346], ["Co", "2a", 0, 0, 0], ["H", "4e", -0.0088, 0.1929, 0.8567], ["H", "4e", 0.078, 0.6021, 0.7702], ["H", "4e", 0.0907, 0.1217, 0.2566], ["H", "4e", 0.3201, 0.0833, 0.2254], ["H", "4e", 0.3358, 0.563, 0.3915], ["H", "4e", 0.3346, 0.646, 0.5265], ["S", "4e", 0.2793, 0.6327, 0.0858], ["O", "4e", 0.0283, 0.118, 0.8287], ["O", "4e", 0.0551, 0.6694, 0.102], ["O", "4e", 0.1697, 0.1101, 0.1756], ["O", "4e", 0.2584, 0.5747, 0.9388], ["O", "4e", 0.2971, 0.57, 0.4908], ["O", "4e", 0.3815, 0.5565, 0.2131], ["O", "4e", 0.4289, 0.7301, 0.094]], "relaxed_in": "r²SCAN+U (U = 2.3 eV on Co)", "starting_structure": "a measured one from the Crystallography Open Database"}, "ground_state": {"method": "r²SCAN+U", "program": "dft", "energy_above_hull_meV_per_atom": 0, "magnetic_order": "ferromagnetic", "kind_of_order_is_decided_in_this_method": false}, "notes_on_the_results": {"notes": ["The DFT code has no result, since this run didn't finish.", "The remaining notes are on the crystal's structure and ground state.", "The magnetic order is undecided, since the lowest states are too close to rank with confidence."]}, "run_times": {"this_calculation": ["r²SCAN+U single point with Bader charges, stopped by an error, 3 runs (62 atoms, 60 k-points, spin-polarised): 13 to 18 min each on 16 vCPUs (AMD EPYC), summing to 46 min."]}}